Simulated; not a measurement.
{"formula": "YNi2Ga3", "space_group": "P6/mmm", "property": "relaxed structure and formation energy", "method": {"name": "r²SCAN", "program": "dft", "known_error": "On alloys and other crystals with few anions or none in our tests, it missed measured formation enthalpies by 0.05 eV per atom and volumes by 1.5% on average. Its competing phases and elements may have used any of our builds. Put on one zero, their energies agreed within 0.13 meV per atom in nine of ten, but about one magnetic run in fifty ended in another state."}, "notes": ["A learned potential took the relaxation's first steps, and DFT finished it. No distortion of lower symmetry was looked for, except any that an order of spins or orbitals brings, so the crystal may be unstable against one.", "The hull is built from a list of measured and predicted phases of these elements, in the same method. Most of those were relaxed by a learned potential and then loosely by DFT, which in a few left the potential's cell as it was.", "In our tests the cohesive energies of 22 transition metals missed by 0.4 eV per atom on average, and a compound carries its elements' errors in proportion.", "The states at the Fermi level are averaged over about 0.1 eV.", "A label such as Y1 counts that element's sites, in the structure's order.", "The formation energy is relative to hcp Y (ferromagnetic in r²SCAN, unlike the real metal; the moments lower that metal by about 40 meV per Y atom), ferromagnetic fcc Ni and α-Ga."], "structure": {"cell": {"a": 8.934, "c": 4.024}, "sites": [["Y", "1a", 0, 0, 0], ["Y", "2d", "1/3", "2/3", 0.5], ["Ni", "6l", 0.1827, 0.3654, 0], ["Ga", "3f", 0.5, 0, 0], ["Ga", "6k", 0.2921, 0, 0.5]], "relaxed_in": "r²SCAN", "before_relaxation": {"source": "a calculated one from the Open Quantum Materials Database", "space_group": "P6/mmm", "cell": {"a": 9.019, "c": 4.068}, "sites": [["Y", "1a", 0, 0, 0], ["Y", "2d", "1/3", "2/3", 0.5], ["Ni", "6l", 0.1831, 0.3662, 0], ["Ga", "3f", 0.5, 0, 0], ["Ga", "6k", 0.2936, 0, 0.5]]}}, "values": {"formation_energy_eV_per_atom": -0.599, "energy_above_hull_meV_per_atom": 8, "cohesive_energy_eV_per_atom": 4.26, "band_gap_eV": 0.0, "states_at_fermi_level_per_eV_per_atom": 0.38, "unenhanced_sommerfeld_coefficient_mJ_per_K2_per_mol_of_atoms": 0.89, "density_g_per_cm3": 7.44, "volume_Å3_per_atom": 15.45, "magnetic_order": "none", "dimensions_of_bonding": 3, "is_polar": false, "nearest_neighbours_Å": {"Ni–Ga": 2.46, "Y–Ni": 2.83}, "neighbours": {"Y1": "6 Ni at 2.83 Å and 12 Ga at 3.30 Å", "Y2": "6 Ni at 3.08 Å and 12 Ga (6 at 3.18 and 6 at 3.27 Å)", "Ni": "6 Ga at 2.46 Å, 2 Ni at 2.83 Å and 3 Y (1 at 2.83 and 2 at 3.08 Å)", "Ga1": "4 Ni at 2.46 Å, 4 Ga at 2.74 Å and 4 Y at 3.27 Å", "Ga2": "4 Ni at 2.46 Å, 4 Ga (2 at 2.61 and 2 at 2.74 Å) and 4 Y (2 at 3.18 and 2 at 3.30 Å)"}, "lowest_mixture_of_other_formulas": [{"formula": "Y2Ni3Ga5", "space_group": "Ibam", "share_of_atoms": 0.833, "formation_energy_eV_per_atom": -0.649, "structure_is_from": "Alexandria"}, {"formula": "NiGa", "space_group": "P6/mmm", "share_of_atoms": 0.167, "formation_energy_eV_per_atom": -0.402, "structure_is_by_analogy": true}], "energy_above_that_mixture_meV_per_atom": 8}, "notes_on_the_results": {"notes": ["The NiGa in the mixture lies 41 meV per atom below a measured form, which is in space group Pm-3m (COD 1523760).", "Another structure of this formula, one from the Materials Project in space group P6/mmm too but with its atoms arranged differently, lies 102 meV per atom above the crystal.", "The relaxed crystal is itself among the listed phases, one from OQMD.", "No lower state came from starting with parallel or opposed spins."]}, "run_times": {"relaxation_and_ground_state": ["The learned potential PET-OMat, first guess at the structure, which DFT may not use (18 atoms): 10 s on 4 vCPUs (Intel Xeon).", "r²SCAN single point, 11 runs: from 10 s (18 atoms, 160 k-points, light settings) to 88 s (18 atoms, 144 k-points, spin-polarised, light settings) on 4 vCPUs, summing to 7.4 min.", "r²SCAN single point (36 atoms, 80 k-points, spin-polarised, light settings): 3 s on one H100 GPU.", "r²SCAN relaxation (18 atoms, 225 k-points, 5 steps): 19 s on 4 vCPUs (AMD EPYC 9R45).", "r²SCAN single point with band energies (18 atoms, 250 k-points, bands at 98 k-points): 87 s on 4 vCPUs (Intel Xeon Platinum 8259CL).", "Together these used 37 vCPU-minutes and 3 s of an H100."]}}